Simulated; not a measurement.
{"formula": "Ti5NbRu6", "space_group": "Immm", "property": "Bader charges", "method": {"name": "r²SCAN, with Bader's analysis of the density", "program": "our DFT code", "known_error": "In our tests on over 100 crystals, our DFT code's and VASP's mean charges of an element differed by 0.01 e in the median, and by about 0.3 e at most, in perchlorates, where our DFT code's match a calculation with all the electrons."}, "notes": ["A Bader charge is not an oxidation state: in a salt it's usually smaller, and in an alloy it also counts how the atoms share the space.", "Our own script averages the atoms' charges, and gives any maximum of the density on a bond between two like atoms of a non-metal or metalloid to those atoms.", "Electrons between the atoms, as in an electride, count as an atom's unless the density has a maximum there."], "structure": {"cell": {"a": 4.358, "b": 6.164, "c": 13.073}, "sites": [["Ti", "2a", 0, 0, 0], ["Ti", "4i", 0, 0, 0.3318], ["Ti", "4j", 0.5, 0, 0.1671], ["Nb", "2d", 0.5, 0, 0.5], ["Ru", "4h", 0, 0.2528, 0.5], ["Ru", "8l", 0, 0.2487, 0.1674]], "relaxed_in": "r²SCAN", "starting_structure": "a calculated one from the Alexandria database"}, "values": {"mean_charges_e": {"Ti": 1.45, "Nb": 1.17, "Ru": -1.4}, "mean_basin_volumes_Å3": {"Ti": 9.2, "Nb": 12.8, "Ru": 19.5}}, "ground_state": {"method": "r²SCAN", "program": "our DFT code", "energy_above_hull_meV_per_atom": 3, "magnetic_order": "none"}, "run_times": {"this_property": ["Our DFT code, r²SCAN single point with Bader charges (12 atoms, 480 k-points): 46 s on 4 vCPUs (AMD EPYC)."]}}